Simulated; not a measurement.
{"formula": "K2AgPbCl5", "space_group": "Cmc2_1", "property": "relaxed structure and formation energy", "method": {"name": "r²SCAN+rVV10", "program": "dft"}, "notes": ["A learned potential took the relaxation's first steps, and DFT finished it. No distortion of lower symmetry was looked for, except any that an order of spins or orbitals brings, so the crystal may be unstable against one.", "The values with spin–orbit coupling rest on a further run, with no atom moved. All the others leave it out. In our tests on four compounds of Pb, formation energies lay 0.12 eV per atom below measured enthalpies on average without the coupling, and 0.03 below with it.", "The hull is built from a list of measured and predicted phases of these elements, in the same method. Most of those were relaxed by a learned potential and then loosely by DFT, which in a few left the potential's cell as it was.", "In our tests the cohesive energies of 22 transition metals missed by 0.4 eV per atom on average, and a compound carries its elements' errors in proportion.", "Without spin–orbit coupling, which lowers free atoms of Tl, Pb, Bi and Po, the cohesive energy is too high.", "A label such as K1 counts that element's sites, in the structure's order.", "The formation energy is relative to bcc K, fcc Ag, fcc Pb and Cl₂ molecules.", "Our list of phases has no other structure of this formula, so none was compared.", "r²SCAN+rVV10 puts Cu's and Ag's filled d levels too high, so such a compound's gap is typically 1 to 2 eV too narrow, and can close.", "With spin–orbit coupling a gap in r²SCAN+rVV10 is usually too narrow, so it needn't be nearer the real one than the gap without."], "values": {"formation_energy_eV_per_atom": -1.646, "energy_above_hull_meV_per_atom": 20, "cohesive_energy_eV_per_atom": 3.28, "band_gap_eV": 3.18, "gap_is_direct": true, "least_direct_gap_eV": 3.18, "density_g_per_cm3": 3.84, "volume_Å3_per_atom": 27.42, "magnetic_order": "none", "formation_energy_with_spin_orbit_eV_per_atom": -1.611, "band_gap_with_spin_orbit_eV": 2.59, "least_direct_gap_with_spin_orbit_eV": 2.61, "dimensions_of_bonding": 3, "is_polar": true, "nearest_neighbours_Å": {"Ag–Cl": 2.48, "Pb–Cl": 2.83, "K–Cl": 3.1}, "neighbours": {"K1 and K2": "8 Cl at 3.10 to 3.40 Å", "Ag": "4 Cl (1 at 2.48, 2 at 2.54 and 1 at 2.83 Å) [AgCl₄, with angles of 92, 98, 114 and 121°]", "Pb": "6 Cl (1 at 2.83, 3 at 2.90 and 2 at 2.91 Å) [PbCl₆ octahedron, angles 83 to 97°]", "Cl1": "2 Ag at 2.54 Å (114° apart), 1 Pb at 2.90 Å and 2 K at 3.29 and 3.40 Å", "Cl2 and Cl3": "2 Pb at 2.90 to 2.91 Å (94 to 95° apart) and 3 K at 3.21 to 3.40 Å", "Cl4": "1 Ag at 2.83 Å, 1 Pb at 2.83 Å (Ag–Cl–Pb 172°) and 4 K (2 at 3.25 and 2 at 3.31 Å)", "Cl5": "1 Ag at 2.48 Å and 4 K (2 at 3.10 and 2 at 3.11 Å)"}, "shortest_distances_of_other_pairs_Å": {"K–Ag": 3.92}, "lowest_mixture_of_other_formulas": [{"formula": "K3PbCl5", "space_group": "Pnma", "share_of_atoms": 0.6, "formation_energy_eV_per_atom": -2.026, "structure_is_by_analogy": true}, {"formula": "AgCl", "space_group": "Fm-3m", "share_of_atoms": 0.222, "formation_energy_eV_per_atom": -0.673, "structure_is_from": "the Materials Project"}, {"formula": "KPb2Cl5", "space_group": "P2_1/c", "share_of_atoms": 0.178, "formation_energy_eV_per_atom": -1.688, "structure_is_from": "the Materials Project"}], "energy_above_that_mixture_meV_per_atom": 20}, "structure": {"cell": {"a": 4.261, "b": 17.972, "c": 12.891}, "sites": [["K", "4a", 0, 0.1097, 0], ["K", "4a", 0, 0.1237, 0.3829], ["Ag", "4a", 0, 0.4812, 0.2233], ["Pb", "4a", 0, 0.2062, 0.6819], ["Cl", "4a", 0, 0.0499, 0.6257], ["Cl", "4a", 0, 0.287, 0.0297], ["Cl", "4a", 0, 0.3027, 0.3352], ["Cl", "4a", 0, 0.3637, 0.6871], ["Cl", "4a", 0, 0.4998, 0.914]], "relaxed_in": "r²SCAN+rVV10", "before_relaxation": {"source": "a calculated one from the Alexandria database", "space_group": "Cmc2_1", "cell": {"a": 4.326, "b": 18.436, "c": 13.459}, "sites": [["K", "4a", 0, 0.1066, 0], ["K", "4a", 0, 0.1248, 0.3834], ["Ag", "4a", 0, 0.4821, 0.2238], ["Pb", "4a", 0, 0.2099, 0.6767], ["Cl", "4a", 0, 0.0524, 0.6314], ["Cl", "4a", 0, 0.283, 0.0284], ["Cl", "4a", 0, 0.299, 0.3225], ["Cl", "4a", 0, 0.3644, 0.6843], ["Cl", "4a", 0, 0.4994, 0.909]]}}, "notes_on_the_results": {"notes": ["Through its 4 Cl, Ag shares corners with 2 Ag (Ag–Cl–Ag 114°) and 3 Pb. Through its 6 Cl, Pb shares edges with 2 Pb, and corners with 3 Ag. That count leaves out K.", "No moments survive from a start with parallel spins.", "The band gap is direct, at Γ. The valence bands are as high at the zone-boundary point k = (0, 1, 0), to within 0.01 eV. Here k is in the reciprocal axes of the conventional cell."], "on_the_method": {"known_error": "On compounds with a large volume per atom in our tests, it missed measured formation enthalpies by 0.06 eV per atom and volumes by 1.7% on average. Its competing phases and elements may have used any of our builds. Put on one zero, their energies agreed within 0.13 meV per atom in nine of ten, but about one magnetic run in fifty ended in another state."}}, "run_times": {"relaxation_and_ground_state": ["The learned potential PET-MAD, first guess at the structure, which DFT may not use (18 atoms): 14 s on 4 vCPUs (AMD EPYC).", "r²SCAN+rVV10 single point, 2 runs (18 atoms, 20 k-points): 21 s and 35 s (spin-polarised) on 4 vCPUs (Intel Xeon).", "r²SCAN+rVV10 single point (18 atoms, 96 k-points): 14 s on 16 vCPUs (Intel Xeon).", "r²SCAN+rVV10 relaxation (18 atoms, 20 k-points, 7 steps): 11 s on 16 vCPUs (AMD EPYC).", "r²SCAN+rVV10 single point with band energies, 2 runs (18 atoms, 20 k-points): 13 s (bands at 13 k-points) and 17 s (bands at 48 k-points) on 16 vCPUs (Intel Xeon).", "r²SCAN+rVV10+SOC single point with band energies, 2 runs (18 atoms, 20 k-points): 31 s (bands at 8 k-points) and 33 s (with a search for the band edges over many further k-points) on 16 vCPUs (Intel Xeon).", "Together these used 36 vCPU-minutes."]}}